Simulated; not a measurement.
{"title": "Electromigration: the electrons' wind on Ta as it jumps into a vacancy of Ta2Si", "method": "Plane-wave PAW DFT, at 570 eV with a Fermi–Dirac smearing of 0.1 eV and no spin–orbit coupling, in a cell of 96 sites at the cold lattice. r²SCAN relaxed this named jump's ends, from shaken starts, and its path, by a nudged elastic band of five images that also tried three routes to the side, and searched its start and top for lower electronic states. Other routes through the crystal weren't searched here. On a spline through that band, and with no further relaxation, 11 images (half of them by symmetry) gave self-consistent Hamiltonians on 4×4×4 k-points, which the program projected on s, p and d orbitals on 2×2×2. The highest energy is that of a parabola through the top three. The wind is from our own script, and not from that program. It sets each Hamiltonian into the infinite crystal, solves for the scattered waves at the Fermi level (broadened by 0.06 eV) to all orders, fills them as a current would with one relaxation time for all, and sums their work on the atom and its yielding neighbours. Between images it interpolates the Hamiltonians by a cubic, and takes more points of that wherever the force peaks. PBEsol, RPBE and LAK take the same path, scaled to each one's own volume of the crystal, and start from the same spin state. This is a jump in the bulk, whereas atoms in a thin line mostly move along its boundaries and faces. LAK's energies aren't given.", "our tests": "From cells of 64 sites to ones of 108 or 125, r²SCAN's K changed by 1 to 11% for the own atoms of Al, Cu and Mo, by 9 µΩ·cm (over half of a value near zero) for Rh's, and by 40% for Ni in NiAl. From about 100 sites to twice as many, it changed by 7% for that jump and by 4% for one of Al in CuAl2. Twice as many images changed it by 2% or less for Mn in Cu and Nb in Al3Nb, by 3 and 12 µΩ·cm (17% and nearly all, of values near zero) for Ir in IrAl and Rh in RhSi, and by 6 to 48% for Co in Cu, Rh, Ir, W and Co2Si, whose electronic state seems to switch on the way. A band of 11 images changed it by at most 5% in five crooked jumps, and twice the broadening raised Mo's by 11%. On unrelaxed jumps in PBEsol, a rough second route through the program's own linear response gave the force at the top within about 15% in Cu and Al and 35% in Mo. The single relaxation time is untested, and matters most where electrons and holes nearly cancel.", "lab check": "This method missed its lab check. Against 14 firmly measured effective charges times resistivities, nearly all in noble or simple metals, the main method had the wrong sign in 1 (sodium, whose cold cell distorted), and erred by a factor of 1.7 on average, with a wrong sign counted as tenfold. Against 14 less certain ones it had the wrong sign in 4, and the factor was 3.3. In transition metals its sign was wrong in 3 of 4. Most measurements include the direct force, and laboratories differ severalfold. We found none for Ru, Mo, Rh, Ir, W or a compound.", "host": {"formula": "Ta2Si", "structure": "CuAl2 type", "space group": "I4/mcm (140)", "a, b and c in r²SCAN, Å": [6.166, 6.166, 5.052]}, "jump": {"sites": "from the Ta site to another", "length, Å": 2.94, "in units of a, b and c": [-0.17, 0.17, 0.5], "its path, in r²SCAN": "With its copies this jump leads only along chains. By itself it then carries matter only that way, so K along the jump needn't be that of the drift."}, "result": {"about": "K is the current's work over the whole jump, divided by the jump's length, the charge e and the current density. It's negative where the atom is pushed along the electrons' flow, towards the anode, and K over the metal's resistivity is the wind's part of this jump's effective charge Z*. The field's direct force isn't in it. An element's measured Z* combines all the jumps that carry it through the crystal, and a solute's also has the flow of vacancies around it.", "the wind's coefficient K, in µΩ·cm, for a current along the jump": {"r²SCAN": 18, "PBEsol": 21, "RPBE": 8, "LAK": 31}, "K with the Fermi level 0.05 eV lower and higher, in r²SCAN": [29, -1], "direction": "The direction is uncertain, as a value lies within 20 µΩ·cm of zero or changes sign with the Fermi level. K's real sign may be the opposite, since this method often had the wrong sign against the few, uncertain measurements in transition metals.", "K for other currents, over the jump's length in their direction, in r²SCAN": {"along c": -5, "across c": 84}, "the size of its mean force at 10 MA/cm², in r²SCAN, eV/µm": 0.018, "the highest energy over the start, with no current, eV": {"r²SCAN": 3.06, "PBEsol": 2.97, "RPBE": 2.82}, "rates": {"about": "The common logarithm of (kT/h) exp(−E/kT), per second, for this jump once the vacancy is there, with the highest energy as E. The prefactor is assumed, so it may be a power of ten or two off. In our tests, larger cells changed such barriers by up to 7%, or by up to about 2.5 powers of ten at 105 °C.", "105 °C": {"r²SCAN": -27.9, "PBEsol": -26.7, "RPBE": -24.7}, "400 °C": {"r²SCAN": -9.8, "PBEsol": -9.1, "RPBE": -8.0}}}, "along the path, in r²SCAN": {"the atom's progress along the jump at each image, Å": [0.04, 0.26, 0.52, 0.83, 1.15, 1.47, 1.79, 2.11, 2.43, 2.69, 2.9], "energy at each image, eV": [0.0, 0.21, 0.89, 1.98, 2.82, 3.06, 2.82, 1.98, 0.89, 0.21, 0.0], "K in each stretch between images, µΩ·cm": [-380, -164, 91, 249, 131, 131, 248, 91, -163, -381], "its nearest atoms in r²SCAN, Å": {"at the start": ["2 Si at 2.58", "2 Si at 2.63", "1 Ta at 2.85", "1 Ta at 2.94"], "at the top": ["2 Si at 2.43", "4 Ta at 2.91"]}, "the whole defect's resistivity, µΩ·cm per at.%": {"by our script, with Ziman's formula, along the jump": {"at the start": 50.8, "at the middle image": 68.1}}}, "series": ["The electrons' wind on the host atoms in conductors for wiring"], "structures, in r²SCAN": {"crystal": {"primitive vectors, Å": [[-3.0832, 3.0832, 2.5259], [3.0832, -3.0832, 2.5259], [3.0832, 3.0832, -2.5259]], "atoms, Å": ["Ta 2.0756 1.0075 0", "Ta 2.0756 -1.0075 2.5259", "Ta 1.0075 2.0756 2.5259", "Ta 1.0075 4.0907 0", "Si 0 0 3.7888", "Si 0 0 1.2629"], "supercell, in primitive vectors": [[0, 2, 2], [-2, 0, -2], [-1, -1, 2]]}, "the jump's two sites, Å": [[2.0756, 1.0075, 0.0], [1.0075, 2.0756, 2.5259]], "the atom and its nearest at the start, from its first site": ["Ta -0.022 0.02 0.031", "Si 0.917 2.066 1.298", "Si -2.07 -0.917 1.298", "Si -2.08 -1.008 -1.252", "Si 1.004 2.08 -1.252", "Ta 1.993 -1.992 -0.011", "Ta -1.063 1.062 -2.519", "Ta -0.002 -2.018 2.526", "Ta 2.018 0.002 2.529", "Ta -3.083 1.079 -0.011", "Ta -1.081 3.084 -0.007", "Ta 2.01 0.003 -2.513", "Ta -0.004 -2.01 -2.516", "Ta -1.096 -3.073 0.02", "Ta 3.073 1.096 0.017", "Si -2.067 -0.917 3.757", "Si 0.916 2.069 3.757", "Si 1.001 -4.081 1.264", "Si 4.08 -0.998 1.265", "Si 0.994 -4.086 -1.255", "Si 4.088 -0.995 -1.256"], "the atom and its nearest at the top, from its first site": ["Ta -0.533 0.533 1.264", "Si 1.186 2.253 1.263", "Si -2.254 -1.184 1.263", "Ta 2.043 0.039 2.516", "Ta -0.037 -2.045 2.512", "Ta -3.111 1.029 0.01", "Ta -1.031 3.113 0.014", "Si -2.087 -0.953 3.734", "Si 1.019 2.021 -1.209", "Si 0.952 2.09 3.735", "Si -2.021 -1.022 -1.21", "Ta 1.892 -1.892 0.001", "Ta -2.96 2.96 2.525", "Ta -0.028 0.029 4.957", "Ta -1.04 1.039 -2.431", "Ta 3.149 1.082 -0.002", "Ta -1.081 -3.15 0.001", "Ta 0.013 4.218 2.525", "Ta -4.217 -0.014 2.529"]}, "run_times": ["r²SCAN relaxation of the perfect crystal (6 atoms): 27 s on 8 vCPUs (AMD EPYC).", "r²SCAN relaxations and nudged elastic band in the DFT code (95 atoms): 25,574 s on 16 vCPUs (Intel Xeon).", "r²SCAN single points along a jump, with their models in local orbitals, in the DFT code (95 atoms): 5,530 s on 16 vCPUs (AMD EPYC 9755).", "PBEsol stresses of the perfect crystal, for its volume, in the DFT code (6 atoms): 37 s on 8 vCPUs (AMD EPYC).", "PBEsol single points along a jump, with their models in local orbitals, in the DFT code (95 atoms): 4,414 s on 16 vCPUs (AMD EPYC 9755).", "RPBE stresses of the perfect crystal, for its volume, in the DFT code (6 atoms): 36 s on 8 vCPUs (AMD EPYC).", "RPBE single points along a jump, with their models in local orbitals, in the DFT code (95 atoms): 2,309 s on 16 vCPUs (AMD EPYC 9R45).", "LAK stresses of the perfect crystal, for its volume, in the DFT code (6 atoms): 70 s on 8 vCPUs (AMD EPYC).", "LAK single points along a jump, with their models in local orbitals, in the DFT code (95 atoms): 9,571 s on 16 vCPUs (Intel Xeon).", "r²SCAN residual resistivity in the DFT code (95 atoms): 738 s on 16 vCPUs (AMD EPYC 9755)."]}